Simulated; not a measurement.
{"formula": "Ba5Sb2P", "space_group": "Pnma", "property": "relaxed structure and formation energy", "method": {"name": "r²SCAN+rVV10", "program": "dft", "known_error": "On compounds with a large volume per atom in our tests, it missed measured formation enthalpies by 0.06 eV per atom and volumes by 1.7% on average. Its competing phases and elements may have used any of our builds. Put on one zero, their energies agreed within 0.13 meV per atom in nine of ten, but about one magnetic run in fifty ended in another state."}, "notes": ["A learned potential took the relaxation's first steps, and DFT finished it. No distortion of lower symmetry was looked for, except any that an order of spins or orbitals brings, so the crystal may be unstable against one.", "The values with spin–orbit coupling rest on a further run, with no atom moved and the spins started along c. All the others leave it out.", "A label such as Ba1 counts that element's sites, in the structure's order.", "The formation energy is relative to bcc Ba, rhombohedral Sb and black P (measured enthalpies usually start from red P or else from white P, which lies higher).", "Its gap is called direct or indirect in the zone of the magnetic cell, which is twice as large as the crystal's primitive cell and folds its bands.", "r²SCAN+rVV10 can choose the wrong magnetic order, or give one to a crystal that really has none."], "caution": "Some of these results are doubtful; see the notes after them.", "values": {"formation_energy_eV_per_atom": -1.257, "energy_above_hull_meV_per_atom": 0, "cohesive_energy_eV_per_atom": 3.79, "band_gap_eV": 0.34, "gap_is_direct": false, "least_direct_gap_eV": 0.39, "density_g_per_cm3": 5.01, "volume_Å3_per_atom": 39.8, "magnetic_order": "antiferromagnetic", "kind_of_order_is_decided_in_this_method": true, "net_moment_μB_per_formula_unit": 0.0, "formation_energy_with_spin_orbit_eV_per_atom": -1.259, "band_gap_with_spin_orbit_eV": 0.34, "dimensions_of_bonding": 3, "is_polar": false, "nearest_neighbours_Å": {"Ba–P": 3.16, "Ba–Sb": 3.56}, "neighbours": {"Ba1": "1 P at 3.46 Å and 4 Sb (2 at 3.56 and 2 at 3.58 Å)", "Ba2": "1 P at 3.20 Å and 4 Sb (2 at 3.64 and 2 at 3.71 Å)", "Ba3": "1 P at 3.16 Å and 4 Sb at 3.63 Å", "Ba4": "2 P at 3.21 and 3.43 Å, 3 Sb (1 at 3.64, 1 at 3.71 and 1 at 4.04 Å) and 2 Ba at 3.90 and 3.98 Å", "Sb": "9 Ba at 3.56 to 4.04 Å", "P": "7 Ba at 3.16 to 3.46 Å"}, "shortest_distances_of_other_pairs_Å": {"Ba–Ba": 3.89}, "lowest_mixture_of_other_formulas": [{"formula": "Ba5Sb3", "space_group": "P6_3/mcm", "share_of_atoms": 0.5, "formation_energy_eV_per_atom": -1.262, "structure_is_from": "the Materials Project"}, {"formula": "Ba5SbP2", "space_group": "I4/mcm", "share_of_atoms": 0.5, "formation_energy_eV_per_atom": -1.235, "structure_is_by_analogy": true}], "energy_above_that_mixture_meV_per_atom": -9}, "structure": {"cell": {"a": 13.679, "b": 10.322, "c": 9.02}, "sites": [["Ba", "4c", 0.0006, 0.25, 0.048], ["Ba", "4c", 0.1996, 0.25, 0.6416], ["Ba", "4c", 0.2886, 0.25, 0.1647], ["Ba", "8d", 0.0744, 0.531, 0.3138], ["Sb", "8d", 0.1719, 0.0079, 0.9322], ["P", "4c", 0.0108, 0.25, 0.4312]], "relaxed_in": "r²SCAN+rVV10", "before_relaxation": {"source": "a guess, made by putting other elements into another crystal's structure, and relaxing or resizing it with learned potentials", "space_group": "Pnma", "cell": {"a": 13.851, "b": 10.263, "c": 8.961}, "sites": [["Ba", "4c", 0.0017, 0.25, 0.0587], ["Ba", "4c", 0.1994, 0.25, 0.6409], ["Ba", "4c", 0.2897, 0.25, 0.1597], ["Ba", "8d", 0.0726, 0.527, 0.3133], ["Sb", "8d", 0.1697, 0.0056, 0.9312], ["P", "4c", 0.0095, 0.25, 0.4416]]}}, "notes_on_the_results": {"notes": ["The hull is built from a list of measured and predicted phases of these elements, in the same method. Most of those were relaxed by a learned potential and then loosely by DFT, which in a few left the potential's cell as it was. Unlike the crystal, the competing phases and elements weren't searched for opposed orders of spins that no one atom holds, which could lower some of them.", "Learned potentials relaxed some other structures of this formula and put them higher, and DFT didn't calculate them, so one may still be lower. The nearest is in space group C2/c, and is estimated to lie about 55 meV per atom higher.", "The relaxed crystal is itself among the listed phases, one built by analogy with a form of Sr₅Sb₂P.", "Each spin is spread over several atoms or lies between them. The spin density's absolute value adds up to 0.91 μB per formula unit, and the moments within atomic spheres, without their signs, to 0.21. The state that counts as parallel spins has a net moment of 1.00 μB per formula unit.", "Spin–orbit coupling changes the gap by at most a third, and on average narrows the direct gaps by under a third of the least one, so the bands are taken not to be inverted by it. Its band edges weren't searched for again with spin–orbit coupling, so its gap with that may be too wide."]}, "run_times": {"relaxation_and_ground_state": ["The learned potential PET-MAD, first guess at the structure, which DFT may not use (32 atoms): 14 s on 4 vCPUs (AMD EPYC).", "r²SCAN+rVV10 single point, 15 runs: from 10 s (32 atoms, 12 k-points, light settings) to 51 s (64 atoms, 8 k-points, spin-polarised, light settings) on 16 vCPUs (Intel Xeon), summing to 6.9 min.", "r²SCAN+rVV10 relaxation, 5 runs (32 atoms): from 28 s (24 k-points, 5 steps) to 3.0 min (36 k-points, spin-polarised, 7 steps) on 16 vCPUs (Intel Xeon), summing to 6.3 min.", "r²SCAN+rVV10 single point, 23 runs (spin-polarised, light settings): from 31 s (32 atoms, 4 k-points) to 5.6 min (64 atoms, 4 k-points) on 4 vCPUs (Intel Xeon), summing to 59 min.", "r²SCAN+rVV10 single point, 7 runs (64 atoms, spin-polarised): from 72 s (16 k-points) to 8.4 min (36 k-points) on 16 vCPUs (Intel Xeon), summing to 24 min.", "r²SCAN+rVV10 relaxation (64 atoms, 16 k-points, spin-polarised, 4 steps): 3.9 min on 16 vCPUs (Intel Xeon).", "r²SCAN+rVV10 single point with band energies, 3 runs (64 atoms, spin-polarised): from 2.1 min (6 k-points, bands at 12 k-points) to 7.1 min (16 k-points, bands at 56 k-points) on 16 vCPUs (Intel Xeon), summing to 15 min.", "r²SCAN+rVV10+SOC single point with band energies (64 atoms, 6 k-points, bands at 12 k-points): 68 min on 32 vCPUs (Intel Xeon).", "Together these used 55 vCPU-hours."]}}